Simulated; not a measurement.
{"material": "Si₀.₃₇₅Ge₀.₆₂₅/Si₀.₉₆₈₇₅Ge₀.₀₃₁₂₅ on Si(001)", "family": "junctions of silicon, germanium and tin", "design": {"substrate": "Si", "face": "001", "first": "Si0.375Ge0.625", "second": "Si0.96875Ge0.03125"}, "junction": "Si₀.₃₇₅Ge₀.₆₂₅/Si₀.₉₆₈₇₅Ge₀.₀₃₁₂₅ on Si(001)", "substrate": "Si", "face": "001", "method": "VASP. Each layer is strained to the substrate's lattice and relaxed in r²SCAN+rVV10. Its band edges are HSE06's, plus the shift that spin–orbit coupling gives the valence edge in r²SCAN. A superlattice of the two, relaxed in r²SCAN, lines them up. An alloy's conduction edge is the centre of its lowest unfolded valley. Its valence edge comes from the centre of its cell's three top levels, split again by the standard three-band formula, with its parents' calculated splitting under this strain and the cell's own strength of spin–orbit coupling.", "check_against_measurements": {"summary": "Against 19 measured junctions on (001), the barrier for holes missed by 0.10 eV on average, which passed narrowly. Most were measured by only one laboratory each, 17 have pure silicon as one side, and only three differ in tin, by up to 10%. The four barriers for electrons all join silicon to alloys with at most 35% germanium, so those in germanium-rich or tin alloys are unchecked, as are junctions of germanium with its tin alloys, the (110) face and the gaps.", "properties": {"barrier for holes": {"bar": "met", "least_change_taken_as_resolved": "0.2 eV"}, "barrier for electrons": {"bar": "missed, with only four measured junctions against the six needed, though those were 0.05 eV off on average", "least_change_taken_as_resolved": "0.2 eV"}}}, "limits": "The atoms are at rest and the interfaces abrupt. Each layer is taken as coherent and uniform, whether or not it could be grown so. This method's gaps are mostly too small, by up to about 0.3 eV in cubic III–V compounds, 0.5 in cubic II–VI ones and 0.9 in ZnO, so it can close a narrow gap that is really open. Against the centre of the top levels in cells of 256 atoms, in r²SCAN without spin–orbit coupling, an alloy's valence edge was mostly within 0.04 eV, but up to 0.12 too low in alloys of very unlike anions, whose highest, partly localised level lay up to 0.18 above it. The small cell also mixes the valleys, so the conduction edge can lie 0.3 eV above the cell's lowest level, and is then uncertain by about 0.1.", "definition": "A barrier is the step in energy that a carrier meets in passing from the first layer into the second, as the mean of the superlattice's two interfaces. For electrons it is the second layer's conduction edge less the first's, and for holes the first layer's valence edge less the second's.", "barriers_eV": {"HSE06": {"electrons": -0.219, "holes": 0.572}, "HSE06 with spin–orbit coupling": {"electrons": -0.219, "holes": 0.623}}, "alignment_as_calculated": "of type II, with electrons in the second layer and holes in the first, whose edges lie 0.47 eV apart", "first_layer": {"material": "Si0.375Ge0.625", "cell": "one special quasirandom structure of 32 atoms", "unstrained_a_by_Vegards_law_A": 5.568, "mean_strain_in_plane_percent": -2.44, "strain_along_growth_axis_percent": 1.58, "mean_tensile_stress_in_plane_GPa": -4.0, "mean_bond_lengths_A": {"Ge–Ge": 2.414, "Si–Ge": 2.374, "Si–Si": 2.342}, "band_gap_eV": {"HSE06": 0.762, "HSE06 with spin–orbit coupling": 0.693}, "HSE06_valleys_above_conduction_edge_eV": {"Δ": [0.0, 0.0, 0.35], "X": [0.14, 0.14, 0.43], "L": [0.5, 0.47, 0.49, 0.51], "Γ": [1.54]}, "splitting_of_top_two_valence_bands_from_its_parents_under_this_strain_eV": 0.109, "small_cells_own_highest_level_above_the_valence_edge_eV": 0.002, "structure_before_relaxing": {"cell_A": [[7.682, 0.0, 0.0], [0.0, 7.682, 0.0], [0.0, 0.0, 11.398]], "symbols": ["Si", "Ge", "Ge", "Ge", "Ge", "Ge", "Si", "Ge", "Si", "Ge", "Si", "Ge", "Ge", "Ge", "Ge", "Ge", "Si", "Si", "Si", "Ge", "Ge", "Ge", "Ge", "Si", "Si", "Ge", "Ge", "Si", "Ge", "Si", "Ge", "Si"], "positions_A": [[0.0, 0.0, 0.712], [1.92, 0.0, 2.137], [1.92, 1.92, 3.562], [0.0, 1.92, 4.987], [0.0, 0.0, 6.411], [1.92, 0.0, 7.836], [1.92, 1.92, 9.261], [0.0, 1.92, 10.686], [0.0, 3.841, 0.712], [1.92, 3.841, 2.137], [1.92, 5.762, 3.562], [0.0, 5.762, 4.987], [0.0, 3.841, 6.411], [1.92, 3.841, 7.836], [1.92, 5.762, 9.261], [0.0, 5.762, 10.686], [3.841, 0.0, 0.712], [5.762, 0.0, 2.137], [5.762, 1.92, 3.562], [3.841, 1.92, 4.987], [3.841, 0.0, 6.411], [5.762, 0.0, 7.836], [5.762, 1.92, 9.261], [3.841, 1.92, 10.686], [3.841, 3.841, 0.712], [5.762, 3.841, 2.137], [5.762, 5.762, 3.562], [3.841, 5.762, 4.987], [3.841, 3.841, 6.411], [5.762, 3.841, 7.836], [5.762, 5.762, 9.261], [3.841, 5.762, 10.686]]}, "structure_after_relaxing": {"cell_A": [[7.682, 0.0, 0.0], [0.0, 7.682, 0.0], [0.0, 0.0, 11.312]], "symbols": ["Si", "Ge", "Ge", "Ge", "Ge", "Ge", "Si", "Ge", "Si", "Ge", "Si", "Ge", "Ge", "Ge", "Ge", "Ge", "Si", "Si", "Si", "Ge", "Ge", "Ge", "Ge", "Si", "Si", "Ge", "Ge", "Si", "Ge", "Si", "Ge", "Si"], "positions_A": [[-0.025, 0.002, 0.735], [1.931, -0.03, 2.095], [1.924, 1.925, 3.511], [-0.035, 1.922, 4.915], [0.006, 0.003, 6.367], [1.933, 0.028, 7.812], [1.95, 1.917, 9.237], [0.021, 1.92, 10.632], [0.003, 3.841, 0.717], [1.932, 3.872, 2.091], [1.949, 5.756, 3.531], [0.024, 5.759, 4.922], [-0.025, 3.837, 6.387], [1.932, 3.815, 7.813], [1.946, 5.766, 9.243], [-0.013, 5.763, 10.656], [3.866, 0.004, 0.688], [5.75, 0.023, 2.09], [5.756, 1.897, 3.484], [3.874, 1.922, 4.916], [3.835, -0.024, 6.333], [5.75, -0.008, 7.786], [5.731, 1.946, 9.206], [3.822, 1.92, 10.631], [3.839, 3.838, 0.671], [5.751, 3.815, 2.087], [5.733, 5.786, 3.507], [3.82, 5.758, 4.921], [3.866, 3.864, 6.354], [5.75, 3.848, 7.788], [5.735, 5.735, 9.213], [3.853, 5.763, 10.652]]}}, "second_layer": {"material": "Si0.96875Ge0.03125", "cell": "one special quasirandom structure of 32 atoms", "unstrained_a_by_Vegards_law_A": 5.439, "mean_strain_in_plane_percent": -0.13, "strain_along_growth_axis_percent": 0.04, "mean_tensile_stress_in_plane_GPa": -0.2, "mean_bond_lengths_A": {"Si–Ge": 2.384, "Si–Si": 2.351}, "band_gap_eV": {"HSE06": 1.116, "HSE06 with spin–orbit coupling": 1.097}, "HSE06_valleys_above_conduction_edge_eV": {"Δ": [0.0, 0.0, 0.01], "X": [0.12, 0.12, 0.14], "L": [1.07, 1.07, 1.07, 1.07], "Γ": [2.16]}, "splitting_of_top_two_valence_bands_from_its_parents_under_this_strain_eV": 0.011, "small_cells_own_highest_level_above_the_valence_edge_eV": -0.001, "structure_before_relaxing": {"cell_A": [[7.682, 0.0, 0.0], [0.0, 7.682, 0.0], [0.0, 0.0, 10.891]], "symbols": ["Si", "Si", "Si", "Si", "Si", "Si", "Si", "Si", "Si", "Si", "Si", "Si", "Si", "Si", "Si", "Si", "Si", "Si", "Si", "Si", "Si", "Si", "Si", "Si", "Si", "Si", "Si", "Si", "Si", "Ge", "Si", "Si"], "positions_A": [[0.0, 0.0, 0.681], [1.92, 0.0, 2.042], [1.92, 1.92, 3.403], [0.0, 1.92, 4.765], [0.0, 0.0, 6.126], [1.92, 0.0, 7.488], [1.92, 1.92, 8.849], [0.0, 1.92, 10.21], [0.0, 3.841, 0.681], [1.92, 3.841, 2.042], [1.92, 5.762, 3.403], [0.0, 5.762, 4.765], [0.0, 3.841, 6.126], [1.92, 3.841, 7.488], [1.92, 5.762, 8.849], [0.0, 5.762, 10.21], [3.841, 0.0, 0.681], [5.762, 0.0, 2.042], [5.762, 1.92, 3.403], [3.841, 1.92, 4.765], [3.841, 0.0, 6.126], [5.762, 0.0, 7.488], [5.762, 1.92, 8.849], [3.841, 1.92, 10.21], [3.841, 3.841, 0.681], [5.762, 3.841, 2.042], [5.762, 5.762, 3.403], [3.841, 5.762, 4.765], [3.841, 3.841, 6.126], [5.762, 3.841, 7.488], [5.762, 5.762, 8.849], [3.841, 5.762, 10.21]]}, "structure_after_relaxing": {"cell_A": [[7.682, 0.0, 0.0], [0.0, 7.682, 0.0], [0.0, 0.0, 10.882]], "symbols": ["Si", "Si", "Si", "Si", "Si", "Si", "Si", "Si", "Si", "Si", "Si", "Si", "Si", "Si", "Si", "Si", "Si", "Si", "Si", "Si", "Si", "Si", "Si", "Si", "Si", "Si", "Si", "Si", "Si", "Ge", "Si", "Si"], "positions_A": [[0.003, 0.0, 0.685], [1.92, 0.0, 2.04], [1.92, 1.917, 3.396], [0.004, 1.917, 4.756], [0.001, -0.0, 6.122], [1.92, 0.0, 7.482], [1.92, 1.92, 8.841], [0.004, 1.917, 10.207], [-0.0, 3.841, 0.68], [1.92, 3.841, 2.04], [1.92, 5.765, 3.396], [0.004, 5.765, 4.756], [0.024, 3.841, 6.102], [1.92, 3.841, 7.481], [1.92, 5.762, 8.841], [0.004, 5.765, 10.207], [3.838, 0.0, 0.685], [5.762, 0.0, 2.041], [5.762, 1.921, 3.401], [3.837, 1.917, 4.756], [3.84, -0.0, 6.122], [5.762, -0.0, 7.483], [5.762, 1.897, 8.862], [3.837, 1.917, 10.207], [3.841, 3.841, 0.68], [5.762, 3.841, 2.04], [5.762, 5.761, 3.401], [3.837, 5.765, 4.756], [3.817, 3.841, 6.102], [5.762, 3.841, 7.482], [5.762, 5.785, 8.862], [3.837, 5.765, 10.207]]}}, "superlattice_before_relaxing": {"cell_A": [[7.682, 0.0, 0.0], [0.0, 7.682, 0.0], [0.0, 0.0, 33.292]], "symbols": ["Si", "Ge", "Ge", "Ge", "Ge", "Ge", "Si", "Ge", "Si", "Ge", "Si", "Ge", "Ge", "Ge", "Ge", "Ge", "Si", "Si", "Si", "Ge", "Ge", "Ge", "Ge", "Si", "Si", "Ge", "Ge", "Si", "Ge", "Si", "Ge", "Si", "Si", "Ge", "Ge", "Ge", "Si", "Ge", "Si", "Ge", "Si", "Si", "Si", "Ge", "Si", "Ge", "Ge", "Si", "Si", "Si", "Si", "Si", "Si", "Si", "Si", "Si", "Si", "Si", "Si", "Si", "Si", "Si", "Si", "Si", "Si", "Si", "Si", "Si", "Si", "Si", "Si", "Si", "Si", "Si", "Si", "Si", "Si", "Ge", "Si", "Si", "Si", "Si", "Si", "Si", "Si", "Si", "Si", "Si", "Si", "Si", "Si", "Si", "Si", "Si", "Si", "Si"], "positions_A": [[7.657, 0.002, 0.735], [1.931, 7.652, 2.095], [1.924, 1.925, 3.511], [7.647, 1.922, 4.915], [0.006, 0.003, 6.367], [1.933, 0.028, 7.812], [1.95, 1.917, 9.237], [0.021, 1.92, 10.632], [0.003, 3.841, 0.717], [1.932, 3.872, 2.091], [1.949, 5.756, 3.531], [0.024, 5.759, 4.922], [7.657, 3.837, 6.387], [1.932, 3.815, 7.813], [1.946, 5.766, 9.243], [7.669, 5.763, 10.656], [3.866, 0.004, 0.688], [5.75, 0.023, 2.09], [5.756, 1.897, 3.484], [3.874, 1.922, 4.916], [3.835, 7.658, 6.333], [5.75, 7.674, 7.786], [5.731, 1.946, 9.206], [3.822, 1.92, 10.631], [3.839, 3.838, 0.671], [5.751, 3.815, 2.087], [5.733, 5.786, 3.507], [3.82, 5.758, 4.921], [3.866, 3.864, 6.354], [5.75, 3.848, 7.788], [5.735, 5.735, 9.213], [3.853, 5.763, 10.652], [7.657, 0.002, 12.047], [1.931, 7.652, 13.407], [1.924, 1.925, 14.823], [7.647, 1.922, 16.227], [0.003, 3.841, 12.029], [1.932, 3.872, 13.403], [1.949, 5.756, 14.843], [0.024, 5.759, 16.234], [3.866, 0.004, 12.0], [5.75, 0.023, 13.402], [5.756, 1.897, 14.796], [3.874, 1.922, 16.228], [3.839, 3.838, 11.983], [5.751, 3.815, 13.399], [5.733, 5.786, 14.819], [3.82, 5.758, 16.233], [0.003, 0.0, 17.653], [1.92, 0.0, 19.008], [1.92, 1.917, 20.364], [0.004, 1.917, 21.724], [0.001, 0.0, 23.09], [1.92, 0.0, 24.45], [1.92, 1.92, 25.809], [0.004, 1.917, 27.175], [7.682, 3.841, 17.648], [1.92, 3.841, 19.008], [1.92, 5.765, 20.364], [0.004, 5.765, 21.724], [0.024, 3.841, 23.07], [1.92, 3.841, 24.449], [1.92, 5.762, 25.809], [0.004, 5.765, 27.175], [3.838, 0.0, 17.653], [5.762, 0.0, 19.009], [5.762, 1.921, 20.369], [3.837, 1.917, 21.724], [3.84, 0.0, 23.09], [5.762, 7.682, 24.45], [5.762, 1.897, 25.83], [3.837, 1.917, 27.175], [3.841, 3.841, 17.648], [5.762, 3.841, 19.008], [5.762, 5.761, 20.369], [3.837, 5.765, 21.724], [3.817, 3.841, 23.07], [5.762, 3.841, 24.45], [5.762, 5.785, 25.83], [3.837, 5.765, 27.175], [0.003, 0.0, 28.536], [1.92, 0.0, 29.891], [1.92, 1.917, 31.246], [0.004, 1.917, 32.607], [7.682, 3.841, 28.53], [1.92, 3.841, 29.89], [1.92, 5.765, 31.246], [0.004, 5.765, 32.607], [3.838, 0.0, 28.536], [5.762, 0.0, 29.891], [5.762, 1.921, 31.251], [3.837, 1.917, 32.607], [3.841, 3.841, 28.53], [5.762, 3.841, 29.891], [5.762, 5.761, 31.251], [3.837, 5.765, 32.607]]}, "superlattice_after_relaxing": {"cell_A": [[7.682, 0.0, 0.0], [0.0, 7.682, 0.0], [0.0, 0.0, 33.292]], "symbols": ["Si", "Ge", "Ge", "Ge", "Ge", "Ge", "Si", "Ge", "Si", "Ge", "Si", "Ge", "Ge", "Ge", "Ge", "Ge", "Si", "Si", "Si", "Ge", "Ge", "Ge", "Ge", "Si", "Si", "Ge", "Ge", "Si", "Ge", "Si", "Ge", "Si", "Si", "Ge", "Ge", "Ge", "Si", "Ge", "Si", "Ge", "Si", "Si", "Si", "Ge", "Si", "Ge", "Ge", "Si", "Si", "Si", "Si", "Si", "Si", "Si", "Si", "Si", "Si", "Si", "Si", "Si", "Si", "Si", "Si", "Si", "Si", "Si", "Si", "Si", "Si", "Si", "Si", "Si", "Si", "Si", "Si", "Si", "Si", "Ge", "Si", "Si", "Si", "Si", "Si", "Si", "Si", "Si", "Si", "Si", "Si", "Si", "Si", "Si", "Si", "Si", "Si", "Si"], "positions_A": [[7.66, -0.007, 0.695], [1.924, 7.649, 2.08], [1.918, 1.929, 3.491], [7.646, 1.923, 4.906], [0.007, 0.004, 6.364], [1.935, 0.029, 7.81], [1.95, 1.918, 9.239], [0.022, 1.921, 10.637], [-0.002, 3.85, 0.668], [1.925, 3.875, 2.063], [1.945, 5.754, 3.516], [0.026, 5.758, 4.918], [7.656, 3.836, 6.384], [1.933, 3.814, 7.811], [1.947, 5.765, 9.246], [7.669, 5.762, 10.663], [3.866, -0.001, 0.688], [5.76, 0.017, 2.074], [5.763, 1.898, 3.462], [3.876, 1.923, 4.894], [3.835, 7.66, 6.322], [5.749, 7.674, 7.784], [5.73, 1.948, 9.208], [3.82, 1.921, 10.636], [3.845, 3.844, 0.661], [5.76, 3.824, 2.07], [5.738, 5.787, 3.5], [3.819, 5.758, 4.907], [3.866, 3.863, 6.343], [5.747, 3.848, 7.785], [5.733, 5.733, 9.215], [3.853, 5.761, 10.659], [7.655, 0.003, 12.055], [1.933, 7.652, 13.412], [1.926, 1.917, 14.84], [7.647, 1.915, 16.252], [0.004, 3.839, 12.043], [1.933, 3.872, 13.423], [1.95, 5.765, 14.858], [0.017, 5.765, 16.246], [3.867, 0.005, 12.005], [5.748, 0.027, 13.413], [5.753, 1.895, 14.816], [3.873, 1.915, 16.263], [3.837, 3.837, 11.993], [5.748, 3.811, 13.412], [5.729, 5.787, 14.826], [3.823, 5.765, 16.256], [-0.005, -0.003, 17.658], [1.922, 0.0, 18.996], [1.925, 1.917, 20.355], [0.003, 1.917, 21.714], [0.002, 0.002, 23.088], [1.92, 0.001, 24.45], [1.921, 1.92, 25.81], [0.006, 1.917, 27.178], [7.674, 3.842, 17.651], [1.922, 3.84, 18.994], [1.919, 5.764, 20.355], [0.007, 5.765, 21.726], [0.025, 3.838, 23.067], [1.92, 3.839, 24.449], [1.921, 5.762, 25.809], [0.005, 5.765, 27.178], [3.844, -0.027, 17.644], [5.758, -0.012, 19.011], [5.757, 1.92, 20.359], [3.838, 1.917, 21.722], [3.84, 0.0, 23.09], [5.762, 7.682, 24.451], [5.762, 1.897, 25.833], [3.836, 1.917, 27.178], [3.847, 3.867, 17.637], [5.758, 3.852, 19.008], [5.762, 5.76, 20.38], [3.833, 5.765, 21.724], [3.816, 3.84, 23.069], [5.762, 3.841, 24.45], [5.762, 5.785, 25.832], [3.837, 5.765, 27.179], [0.007, 0.001, 28.539], [1.92, -0.001, 29.902], [1.919, 1.917, 31.26], [0.002, 1.916, 32.625], [7.685, 3.841, 28.535], [1.92, 3.842, 29.903], [1.921, 5.766, 31.264], [-0.01, 5.768, 32.61], [3.835, 0.001, 28.54], [5.763, 0.004, 29.889], [5.765, 1.92, 31.257], [3.841, 1.916, 32.615], [3.839, 3.84, 28.536], [5.763, 3.838, 29.891], [5.762, 5.763, 31.24], [3.853, 5.767, 32.611]]}, "run_times": ["r²SCAN+rVV10 relaxation of a strained layer in VASP, 2 runs (32 atoms): 702 to 1,713 s each on 16 vCPUs (AMD EPYC, Intel Xeon).", "r²SCAN and HSE06 levels of a strained layer in VASP, 2 runs (32 atoms): 730 to 2,712 s each on 16 vCPUs (AMD EPYC).", "r²SCAN levels of a strained layer, without and with spin–orbit coupling, in VASP, 2 runs (32 atoms): 376 to 920 s each on 16 vCPUs (AMD EPYC).", "r²SCAN relaxation of the superlattice in VASP (96 atoms): 878 s on 60 vCPUs (AMD EPYC)."]}